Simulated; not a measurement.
{"formula": "Zr5B2Te", "space_group": "I4/mcm", "property": "relaxed structure and formation energy", "method": {"name": "r²SCAN", "program": "dft", "known_error": "On alloys and other crystals with few anions or none in our tests, it missed measured formation enthalpies by 0.05 eV per atom and volumes by 1.5% on average. Its competing phases and elements may have used any of our builds. Put on one zero, their energies agreed within 0.13 meV per atom in nine of ten, but about one magnetic run in fifty ended in another state."}, "notes": ["A learned potential took the relaxation's first steps, and DFT finished it. No distortion of lower symmetry was looked for, except any that an order of spins or orbitals brings, so the crystal may be unstable against one.", "The values with spin–orbit coupling rest on a further run, with no atom moved and the spins started along c. All the others leave it out.", "The hull is built from a list of measured and predicted phases of these elements, in the same method. Most of those were relaxed by a learned potential and then loosely by DFT, which in a few left the potential's cell as it was.", "In our tests the cohesive energies of 22 transition metals missed by 0.4 eV per atom on average, and a compound carries its elements' errors in proportion.", "The states at the Fermi level are averaged over about 0.1 eV.", "A label such as Zr1 counts that element's sites, in the structure's order.", "Our list of phases has no other structure of this formula, so none was compared."], "caution": "Some of these results are doubtful; see the notes after them.", "values": {"formation_energy_eV_per_atom": -0.595, "energy_above_hull_meV_per_atom": 107, "cohesive_energy_eV_per_atom": 5.98, "band_gap_eV": 0.0, "states_at_fermi_level_per_eV_per_atom": 0.77, "unenhanced_sommerfeld_coefficient_mJ_per_K2_per_mol_of_atoms": 1.83, "density_g_per_cm3": 6.98, "volume_Å3_per_atom": 18.01, "magnetic_order": "ferromagnetic", "kind_of_order_is_decided_in_this_method": false, "net_moment_μB_per_formula_unit": 0.64, "formation_energy_with_spin_orbit_eV_per_atom": -0.593, "band_gap_with_spin_orbit_eV": 0.0, "states_at_fermi_level_with_spin_orbit_per_eV_per_atom": 0.77, "dimensions_of_bonding": 3, "is_polar": false, "nearest_neighbours_Å": {"B–B": 2.05, "Zr–B": 2.52, "Zr–Te": 2.94}, "neighbours": {"Zr1": "4 B at 2.73 Å, 8 Zr at 2.98 Å and 2 Te at 3.20 Å [ZrB₄Te₂ octahedron]", "Zr2": "3 B (2 at 2.52 and 1 at 2.67 Å), 2 Te at 2.94 Å and 9 Zr at 2.98 to 3.52 Å", "B": "1 B at 2.05 Å and 8 Zr (4 at 2.52, 2 at 2.67 and 2 at 2.73 Å)", "Te": "10 Zr (8 at 2.94 and 2 at 3.20 Å)"}, "lowest_mixture_of_other_formulas": [{"formula": "Zr3BTe", "space_group": "Cmcm", "share_of_atoms": 0.625, "formation_energy_eV_per_atom": -0.805, "structure_is_by_analogy": true}, {"formula": "ZrB2", "space_group": "P6/mmm", "share_of_atoms": 0.188, "formation_energy_eV_per_atom": -1.063, "structure_is_from": "the Materials Project"}, {"formula": "Zr", "share_of_atoms": 0.188}], "energy_above_that_mixture_meV_per_atom": 107}, "structure": {"cell": {"a": 6.714, "c": 12.785}, "sites": [["Zr", "4c", 0, 0, 0], ["Zr", "16l", 0.1701, 0.6701, 0.1282], ["B", "8h", 0.3919, 0.8919, 0], ["Te", "4a", 0, 0, 0.25]], "relaxed_in": "r²SCAN", "before_relaxation": {"source": "a calculated one from the Alexandria database", "space_group": "I4/mcm", "cell": {"a": 6.73, "c": 12.821}, "sites": [["Zr", "4c", 0, 0, 0], ["Zr", "16l", 0.1705, 0.6705, 0.1279], ["B", "8h", 0.3933, 0.8933, 0], ["Te", "4a", 0, 0, 0.25]]}}, "notes_on_the_results": {"notes": ["The formation energy is relative to ω-Zr (lower in r²SCAN than its usual form), α-rhombohedral B and trigonal Te.", "The magnetic order is undecided, since the lowest states are too close to rank with confidence. DFT often gives a metal weak moments that the real one lacks, so this one's may not be real."]}, "run_times": {"relaxation_and_ground_state": ["The learned potential PET-MAD, first guess at the structure, which DFT may not use (16 atoms): 16 s on 4 vCPUs (Intel Xeon).", "r²SCAN single point, 5 runs (16 atoms): from 23 s (147 k-points, light settings) to 55 s (128 k-points, spin-polarised, light settings) on 4 vCPUs (Intel Xeon), summing to 3.4 min.", "r²SCAN single point, 8 runs: from 13 s (16 atoms, 392 k-points) to 42 s (32 atoms, 64 k-points, spin-polarised, light settings) on 16 vCPUs (Intel Xeon), summing to 3.1 min.", "r²SCAN relaxation, 3 runs (16 atoms, 6 steps): from 31 s (147 k-points) to 42 s (147 k-points, spin-polarised) on 16 vCPUs, summing to 1.8 min.", "r²SCAN single point with band energies (16 atoms, 392 k-points, bands at 90 k-points, spin-polarised): 48 s on 16 vCPUs (Intel Xeon).", "r²SCAN single point with density of states (16 atoms, 75 k-points, 600-point k-mesh for the density of states, spin-polarised): 29 s on 16 vCPUs (Intel Xeon).", "r²SCAN+SOC single point with density of states (16 atoms, 75 k-points, 600-point k-mesh for the density of states): 75 s on 16 vCPUs (Intel Xeon).", "Together these used 2.2 vCPU-hours."]}}